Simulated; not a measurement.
{"formula": "AgPbF4", "space_group": "I4/mcm", "property": "band gap and magnetic moments under pressure", "method": {"name": "r²SCAN, from cells of slightly less and more volume with the shape and atoms relaxed, at 0 K", "program": "dft", "known_error": "In our tests of r²SCAN on nine mostly stiff crystals without moments, the gap's dE/d ln V was on average 1.0 eV from the measured one and its dE/dP 7 meV per GPa, though a soft crystal's error per GPa can be many times that, and those tests say nothing of a magnet's slopes."}, "notes": ["The slopes leave out spin–orbit coupling, which can change them.", "The remaining notes are on the crystal's structure and ground state.", "r²SCAN can choose the wrong magnetic order, or give one to a crystal that really has none."], "caution": "Some of these results are doubtful; see the notes after them.", "structure": {"cell": {"a": 5.794, "c": 11.323}, "sites": [["Ag", "4d", 0, 0.5, 0], ["Pb", "4a", 0, 0, 0.25], ["F", "16l", 0.1869, 0.6869, 0.1271]], "relaxed_in": "r²SCAN", "starting_structure": "a calculated one, made by putting other elements into a structure from the Materials Project or the Crystallography Open Database and relaxing it with the learned potential PET-OMat"}, "values": {"gap_slope_with_pressure_meV_per_GPa": null, "gap_slope_with_log_volume_eV": null, "least_direct_gap_slope_with_log_volume_eV": 2.49, "log_moment_slope_with_log_volume": 0.28, "hydrostatic_bulk_modulus_GPa": 66.2}, "ground_state": {"method": "r²SCAN", "program": "dft", "energy_above_hull_meV_per_atom": 0, "band_gap_eV": 0.86, "band_gap_with_spin_orbit_eV": 0.83, "magnetic_order": "antiferromagnetic"}, "notes_on_the_results": {"notes": ["With 2% less and more volume (steps of 0.02 in ln V), and the shape and atoms relaxed, in the same magnetic order, the pressure changes by +1.38 and −1.27 GPa, which is a bulk modulus of 66.2 GPa. Each 1% of volume changes a by 0.42% and c by 0.15%.", "The r²SCAN gap changes by −62 meV when squeezed and by +50 meV when stretched. Those make no single slope, as the top of the valence bands moves to another k-point when squeezed. The squeezed side alone gives a dE/d ln V of 3.09 eV and the stretched side 2.51, and neither counts as a result.", "The least direct gap changes by −49 meV when squeezed and by +50 meV when stretched, so its dE/d ln V is 2.49 eV and its dE/dP is −37.6 meV per GPa.", "The integral of the spin density's size, which is 0.18 μB per atom, changes by −0.59% when squeezed and by +0.54% when stretched, so d ln m/d ln V is 0.28.", "The remaining notes are on the crystal's structure and ground state.", "Without a U, the gap in r²SCAN of a compound with moments on an open d shell can be several times too narrow."]}, "run_times": {"this_property": ["r²SCAN relaxation in a fixed cell, 6 runs (24 atoms, 128 k-points, spin-polarised): from 35 s (1 step) to 66 s (3 steps) on 16 vCPUs (Intel Xeon), summing to 5.2 min.", "r²SCAN single point with band energies, 3 runs (24 atoms, 128 k-points, spin-polarised): from 27 s (bands at 36 k-points) to 43 s (bands at 26 k-points) on 16 vCPUs (Intel Xeon), summing to 1.7 min.", "Together these used 1.8 vCPU-hours."]}}